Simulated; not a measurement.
{"formula": "NaSr2UF8", "space_group": "I4/mmm", "property": "electric field gradients and quadrupole couplings", "method": {"name": "r²SCAN+U (U = 1 eV on uranium)", "program": "dft", "known_error": "In our tests on 74 crystals, none a known magnet or with a U, 83 quadrupole couplings lay typically 10% from the measured ones, but small ones can be far off, and in four salts with nearly degenerate d orbitals Fe's Mössbauer splittings were mostly 1.6 to 3 times too large."}, "notes": ["The gradients are for atoms at rest. Vzz is the tensor's principal value of largest size. A coupling is the size of eQVzz/h, for the isotope's tabulated quadrupole moment Q (Stone, IAEA, INDC(NDS)-0833, 2021).", "Spin–orbit coupling is left out, which can move the gradients at and beside U. In our tests it moved some heavy elements' by next to nothing, and Bi's in Bi₂Se₃ by over half.", "The gradients are those of the magnetic state, whose order, uneven filling of the orbitals or slight distortion can give a site a gradient or an asymmetry that the structure's symmetry forbids. Where it makes a site's atoms differ, the largest is given. An NQR line leaves out the hyperfine field of that order, which would split it.", "The remaining notes are on the crystal's structure and ground state.", "The ground state's moments on uranium are the spins alone, without the orbital moments that spin–orbit coupling brings. The real moments on uranium, and their order, may be quite different, or they may vanish.", "In our tests on UO₂, CeO₂ and CeF₃, the gap in r²SCAN+U was about 1 to 3 eV too narrow (against the measured gaps in Chen and Kaltsoyannis, J. Phys. Chem. C 126, 11426, 2022; Lukens et al., Chemical Science, 2023; and Itoh et al., Journal of Luminescence, 2009).", "With spin–orbit coupling a gap in r²SCAN+U is usually too narrow, so it needn't be nearer the real one than the gap without.", "r²SCAN+U can choose the wrong magnetic order, or give one to a crystal that really has none."], "caution": "The crystal's structure or ground state is in some doubt; see the notes after the results.", "structure": {"cell": {"a": 5.731, "c": 11.461}, "sites": [["Na", "2a", 0, 0, 0], ["Sr", "4d", 0, 0.5, 0.25], ["U", "2b", 0, 0, 0.5], ["F", "16m", 0.244, 0.244, 0.3767]], "relaxed_in": "r²SCAN+U (U = 1 eV on uranium)", "starting_structure": "a calculated one, made by putting other elements into a structure from the Materials Project or the Crystallography Open Database and relaxing it with the learned potential PET-OMat"}, "values": {"sites": {"Na": {"Vzz_1e21_V_per_m2": 0.092, "asymmetry": 0.0, "Vzz_axis": "along c", "isotope": "23Na", "quadrupole_coupling_size_MHz": 0.231, "highest_NQR_line_MHz": 0.115}, "Sr": {"Vzz_1e21_V_per_m2": -0.65, "asymmetry": 0.0, "isotope": "87Sr", "quadrupole_coupling_size_MHz": 4.83, "highest_NQR_line_MHz": 0.805}, "U": {"Vzz_1e21_V_per_m2": null}, "F": {"Vzz_1e21_V_per_m2": 1.48, "asymmetry": 0.06}}}, "ground_state": {"method": "r²SCAN+U", "program": "dft", "energy_above_hull_meV_per_atom": 17, "magnetic_order": "ferromagnetic", "kind_of_order_is_decided_in_this_method": false}, "notes_on_the_results": {"notes": ["In 10²¹ V/m², Vzz comes out as −0.51 (asymmetry 0.00) at U. That isn't given as a value, since the f shell may be partly filled, and this calculation can't be relied on for which of its orbitals are filled.", "The remaining notes are on the crystal's structure and ground state.", "The magnetic order is undecided, since the lowest states are too close to rank with confidence.", "The gap depends on the order: in r²SCAN+U and on the same k-points, another state, with opposed spins and no net moment, has a gap that is 0.06 eV wider.", "The electrons with a U may settle in several states, and this is the lowest that a search found in this cell."]}, "run_times": {"this_property": ["r²SCAN+U single point with electric field gradients (12 atoms, 256 k-points, spin-polarised): 65 s on 4 vCPUs (Intel Xeon)."]}}